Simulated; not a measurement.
{"formula": "BiMnSe2Br", "space_group": "Pnma", "property": "effective masses", "method": {"name": "r²SCAN+rVV10 without spin–orbit coupling or phonons, as the bare bands' conductivity masses, averaged over each edge's carriers at 300 K", "program": "The DFT code and BoltzTraP2 26.3.1", "known_error": "We have no test on magnets, whose masses depend strongly on the functional."}, "notes": ["A carrier's mass is the harmonic mean over directions.", "The distance to the next band is the least at one k-point, among the states within 0.1 eV of the edge.", "The masses are averaged over magnetic domains.", "Spin–orbit coupling on its heavy atoms can change the masses markedly.", "The moments are held in their order, which a real crystal may have lost at 300 K. Another order, even of nearly the same energy, can halve or double a heavy mass.", "The remaining notes are on the crystal's structure and ground state.", "Without spin–orbit coupling, the gap in r²SCAN+rVV10 of a compound of Pb, Bi or Po can be far wider than the real one, as it is in PbTe and Bi₂Te₃.", "With spin–orbit coupling a gap in r²SCAN+rVV10 is usually too narrow, so it needn't be nearer the real one than the gap without.", "r²SCAN+rVV10 can choose the wrong magnetic order, or give one to a crystal that really has none."], "caution": "The crystal's structure or ground state is in some doubt; see the notes after the results.", "values": {"electron_mass_mₑ": 0.41, "electron_masses_by_direction_mₑ": {"along b": 0.19, "along a": 0.71, "along c": 1.3}, "electron_density_of_states_mass_mₑ": 0.55, "effective_density_of_conduction_states_at_300_K_per_cm3": 1e+19, "distance_to_the_next_conduction_band_of_its_spin_eV": 0.0, "hole_mass_mₑ": 1.7, "hole_masses_by_direction_mₑ": {"along b": 1.4, "along c": 1.7, "along a": 2.2}, "hole_density_of_states_mass_mₑ": 2.6, "effective_density_of_valence_states_at_300_K_per_cm3": 1.1e+20, "distance_to_the_next_valence_band_of_its_spin_eV": 0.0}, "structure": {"cell": {"a": 9.868, "b": 4.022, "c": 12.853}, "sites": [["Bi", "4c", 0.1968, 0.25, 0.0318], ["Mn", "4c", 0.4943, 0.25, 0.76], ["Se", "4c", 0.2487, 0.25, 0.6792], ["Se", "4c", 0.445, 0.25, 0.3814], ["Br", "4c", 0.067, 0.25, 0.3897]], "relaxed_in": "r²SCAN+rVV10", "starting_structure": "a calculated one from the Open Quantum Materials Database"}, "ground_state": {"method": "r²SCAN+rVV10", "program": "dft", "energy_above_hull_meV_per_atom": 0, "magnetic_order": "antiferromagnetic"}, "notes_on_the_results": {"notes": ["The magnetic cell is twice as large as the crystal's primitive cell. That folds the bands, so the next band can be the same one, brought from another wavevector.", "The remaining notes are on the crystal's structure and ground state.", "The ground state's band edges weren't searched for again with spin–orbit coupling, so its gap with that may be too wide."]}, "run_times": {"this_property": ["r²SCAN+rVV10 single point with band energies, 11 runs (40 atoms, 54 k-points, spin-polarised): from 43 s (bands at 1 k-point) to 7.1 min (bands at 160 k-points) on 16 vCPUs (AMD EPYC), summing to 47 min.", "BoltzTraP2, band interpolation and Boltzmann transport (40 atoms, 28 bands, 666 irreducible k-points): 19 s on 4 vCPUs (AMD EPYC).", "Together these used 13 vCPU-hours."]}}